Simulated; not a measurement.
{"formula": "CuMgSi2O6", "space_group": "C2/c", "property": "orbital make-up of the electronic states", "method": {"name": "r²SCAN+U (U = 3 eV on Cu), with Löwdin's projections of the states", "program": "our DFT code", "known_error": "In our tests on eleven compounds of Cr to Ni, VASP's U, which acts on other orbitals than our DFT code's, gave the d states 1 to 9 points more of the valence edge, in one made the lowest empty state another band's, and moved the d states' centre up by up to 0.4 eV and the anion's p down by up to 0.6 in the five where those were compared, while another choice of orbitals often changes a share by 10 to 60% of itself."}, "notes": ["Our DFT code projects the states on free atoms' orbitals, made orthogonal by Löwdin's method, and our own script averages over energy, so counts and shares are approximate.", "A shell's centre is the mean energy of the middle 80% of its filled states, over all its element's atoms, and its marks are the means around their 10% and 90% points. Its count includes its share of the bonds, so a formally empty shell has one too.", "What a shell has below the lowest energy that is counted, as in the 2s bands of N, O and F, is left out, so its count can be short.", "Energies are from the valence-band top, and states are counted down to −12 eV. A shell may have gaps between its marks, so its centre is a mean and needn't be a level. Weight in a distant band can pull a mark far out, and the centre too.", "The U lowers the filled states of the shell that it acts on and raises the empty ones, so these figures depend on its size.", "The shares of the highest filled and the lowest empty state are means over any states that are degenerate with them. Those within 0.3 eV can differ, since a flatter band nearby can outweigh that state.", "The rest of the states lies in shells that aren't named, such as most elements' outer s, or in no orbital, as between the atoms. Most metals' empty p shells aren't projected on, so their neighbours' counts and shares take in part of that weight.", "The remaining notes are on the crystal's structure and ground state.", "In our tests on ten oxides and oxychlorides of divalent Cu, the gap in r²SCAN with a U missed measured ones by 0.4 eV on average, and was from 1.0 too narrow to 0.4 too wide.", "r²SCAN+U can choose the wrong magnetic order, or give one to a crystal that really has none."], "caution": "The crystal's structure or ground state is in some doubt; see the notes after the results.", "values": {"filled_shells": {"Cu 3d": {"electrons_per_atom": 9.2, "centre_eV": -3.37, "lower_mark_eV": -5.6, "upper_mark_eV": -1.2}, "Si 3p": {"electrons_per_atom": 0.9, "centre_eV": -5.17, "lower_mark_eV": -7.3, "upper_mark_eV": -2.2}, "O 2p": {"electrons_per_atom": 5.2, "centre_eV": -3.42, "lower_mark_eV": -6.7, "upper_mark_eV": -1.0}}, "shares_within_0.3_eV_of_the_valence_band_top_percent": {"O 2p": 63, "Cu 3d": 33, "Si 3p": 1, "the rest": 3}, "shares_within_0.3_eV_of_the_conduction_band_bottom_percent": {"Cu 3d": 72, "O 2p": 21, "Si 3p": 1, "the rest": 6}, "shares_of_the_highest_filled_state_percent": {"O 2p": 67, "Cu 3d": 29, "Si 3p": 1, "the rest": 3}, "shares_of_the_lowest_empty_state_percent": {"Cu 3d": 75, "O 2p": 16, "Si 3p": 1, "the rest": 7}}, "structure": {"cell": {"a": 9.465, "b": 9.081, "c": 4.941, "beta": 104.17}, "sites": [["Cu", "4e", 0, 0.099, 0.25], ["Mg", "4e", 0, 0.7322, 0.25], ["Si", "8f", 0.2029, 0.4106, 0.2951], ["O", "8f", 0.1195, 0.0972, 0.6281], ["O", "8f", 0.1225, 0.272, 0.133], ["O", "8f", 0.1515, 0.4431, 0.5886]], "relaxed_in": "r²SCAN+U (U = 3 eV on Cu)", "starting_structure": "a calculated one from the Alexandria database"}, "ground_state": {"method": "r²SCAN+U", "program": "our DFT code", "energy_above_hull_meV_per_atom": 47, "magnetic_order": "antiferromagnetic"}, "notes_on_the_results": {"notes": ["The remaining notes are on the crystal's structure and ground state.", "The crystal's relaxation moved far from the starting structure.", "Another structure of this formula, one from the Materials Project in space group Pbca, lies 39 meV per atom below the crystal.", "The electrons with a U may settle in several states, and this is the lowest that a search found in this cell."]}, "run_times": {"this_property": ["Our DFT code, r²SCAN+U single point with density of states (40 atoms, 54 k-points, 432-point k-mesh for the density of states, spin-polarised): 2.5 min on 16 vCPUs (Intel Xeon)."]}}